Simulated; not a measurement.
{"formula": "LaInGeS4", "space_group": "P2_1", "property": "second-order optical susceptibility", "method": {"name": "r²SCAN perturbation theory to third order, for the electrons at low frequency with the ions held, on the structure from r²SCAN+rVV10", "program": "The DFT code, with our own scripts for the figures over directions", "known_error": "In our tests on 17 crystals with gaps over 1.5 eV in r²SCAN, a main entry was typically 15% from the one measured with infrared light and at worst 3 times it, in NaNO₂, and small entries were far rougher."}, "notes": ["The response has local fields but no excitons, and keeps r²SCAN's own gap, which is about 1.9 eV on its k-mesh, though a mesh can miss the band edges.", "d is half of χ⁽²⁾, in Voigt's notation with x along a, y along b and z normal to both. Symmetry, and Kleinman's at low frequency, gives the entries that aren't listed, and all change sign in the inverted crystal.", "A powder's d is Kurtz and Perry's root mean square over orientations, which ignores phase matching. The largest d is a size, without its sign.", "The remaining notes are on the crystal's structure and ground state.", "The gap in r²SCAN+rVV10 is typically 20 to 30% too narrow, by our tests."], "caution": "The crystal's structure or ground state is in some doubt; see the notes after the results.", "values": {"powder_d_pm_per_V": 9.63, "largest_d_with_pump_and_harmonic_polarised_alike_pm_per_V": 16.1, "light_polarised_for_that_d": "at θ = 47° from z and φ = 133° from x", "d_pm_per_V": {"d23": 10.3, "d22": -6.97, "d14": -6.35, "d16": 6.32}, "refractive_indices_for_light_polarised": {"along b": 2.467, "at θ = 57° from z and φ = 0° from x": 2.501, "at θ = 33° from z and φ = 180° from x": 2.661}, "miller_ratio_pm_per_V": 0.059}, "structure": {"cell": {"a": 6.658, "b": 6.712, "c": 8.517, "beta": 107.42}, "sites": [["La", "2a", 0.2355, 0, 0.0554], ["In", "2a", 0.2801, 0.0933, 0.5676], ["Ge", "2a", 0.2111, 0.5316, 0.8064], ["S", "2a", 0.0244, 0.2744, 0.2364], ["S", "2a", 0.0147, 0.2599, 0.7778], ["S", "2a", 0.4046, 0.5675, 0.0688], ["S", "2a", 0.4103, 0.5181, 0.6423]], "relaxed_in": "r²SCAN+rVV10", "starting_structure": "a calculated one from the Open Quantum Materials Database"}, "ground_state": {"method": "r²SCAN+rVV10", "program": "dft", "energy_above_hull_meV_per_atom": 126, "magnetic_order": "none"}, "notes_on_the_results": {"notes": ["Miller's ratio is the powder's d over the cube of the mean linear susceptibility. The run bounds its own numerical error at 0.02 pm/V in an entry of d.", "The remaining notes are on the crystal's structure and ground state.", "The crystal's relaxation moved far from the starting structure."]}, "run_times": {"this_property": ["r²SCAN DFPT Raman tensors and χ⁽²⁾ with their ground state (14 atoms, 48 k-points, 180-point k-mesh for the density and further k-points of its own for the field's response): 8.1 min on 16 vCPUs (Intel Xeon)."]}}